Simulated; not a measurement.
{"formula": "Zr5Sb4", "space_group": "P6_3/mcm", "property": "shifts of the vibrations at Γ with pressure", "method": {"name": "harmonic modes at Γ, from force constants by perturbation theory in r²SCAN, in cells with 2% less and more volume, with the shape and atoms relaxed", "program": "The DFT code, with our own scripts for the modes and their slopes", "known_error": "In our only test on a metal, Sb, the slope was nearly twice the measured one, while in 14 insulators without moments, half of 62 measured slopes, all under 10 cm⁻¹ per GPa, were met within 0.4."}, "notes": ["A Grüneisen parameter is −d ln ν/d ln V, and a slope is that times the frequency over the bulk modulus, both at zero pressure and 0 K.", "In our tests, two codes' Grüneisen parameters differed by up to 0.15 for lines above 170 cm⁻¹, and mostly by up to 0.4 for those from 90 to 150, and none under 90 was compared. For a line near 90 cm⁻¹ that pressure softens fast, they were −5.9 and −4.4.", "In our tests on 20 non-magnetic metals in r²SCAN, 1.5 times the k-points along each axis changed the highest line's Grüneisen parameter by 3% or less in 18, and by 10 and 14% in the other two.", "The k-points can move a metal's low modes far: in our tests a denser mesh raised one by half in one metal, and made a large imaginary one real in another.", "The values leave out spin–orbit coupling."], "caution": "Some of these results are doubtful; see the notes after them.", "values": {"highest_mode_slope_cm-1_per_GPa": 3.9, "highest_mode_gruneisen_parameter": 1.73, "least_gruneisen_parameter_of_modes_from_50_cm-1": 1.0, "modes": [{"frequency_cm-1": 57, "symmetry": "A2g", "allowed_in": "neither Raman nor infrared", "gruneisen_parameter": 5.8, "slope_cm-1_per_GPa": 3.0, "kinetic_energy_and_motion": "Zr 66%, Sb 34%"}, {"frequency_cm-1": 73, "symmetry": "E2u", "allowed_in": "neither Raman nor infrared", "gruneisen_parameter": 1.3, "slope_cm-1_per_GPa": 0.9, "kinetic_energy_and_motion": "Sb 59%, Zr 41%"}, {"frequency_cm-1": 82, "symmetry": "E1u", "allowed_in": "infrared", "gruneisen_parameter": 2.1, "slope_cm-1_per_GPa": 1.6, "kinetic_energy_and_motion": "Sb 57%, Zr 43%"}, {"frequency_cm-1": 93, "symmetry": "B1u", "allowed_in": "neither Raman nor infrared", "gruneisen_parameter": 1.4, "slope_cm-1_per_GPa": 1.1, "kinetic_energy_and_motion": "Sb 63%, Zr 37%"}, {"frequency_cm-1": 95, "symmetry": "E2g", "allowed_in": "Raman", "gruneisen_parameter": 1.9, "slope_cm-1_per_GPa": 1.6, "kinetic_energy_and_motion": "Zr 71%, Sb 29%"}, {"frequency_cm-1": 98, "symmetry": "B1g", "allowed_in": "neither Raman nor infrared", "gruneisen_parameter": 2.6, "slope_cm-1_per_GPa": 2.2, "kinetic_energy_and_motion": "Zr 100%"}, {"frequency_cm-1": 101, "symmetry": "E1g", "allowed_in": "Raman", "gruneisen_parameter": 1.0, "slope_cm-1_per_GPa": 0.9, "kinetic_energy_and_motion": "Sb 60%, Zr 40%; stretches Sb–Sb"}, {"frequency_cm-1": 106, "symmetry": "A2u", "allowed_in": "infrared", "gruneisen_parameter": 2.3, "slope_cm-1_per_GPa": 2.1, "kinetic_energy_and_motion": "Sb 66%, Zr 34%"}, {"frequency_cm-1": 110, "symmetry": "B2u", "allowed_in": "neither Raman nor infrared", "gruneisen_parameter": 1.8, "slope_cm-1_per_GPa": 1.7, "kinetic_energy_and_motion": "Zr 55%, Sb 45%"}, {"frequency_cm-1": 111, "symmetry": "E1u", "allowed_in": "infrared", "gruneisen_parameter": 3.1, "slope_cm-1_per_GPa": 3.0, "kinetic_energy_and_motion": "Zr 84%, Sb 16%"}, {"frequency_cm-1": 115, "symmetry": "E2u", "allowed_in": "neither Raman nor infrared", "gruneisen_parameter": 2.2, "slope_cm-1_per_GPa": 2.2, "kinetic_energy_and_motion": "Sb 68%, Zr 32%"}, {"frequency_cm-1": 115, "symmetry": "B2g", "allowed_in": "neither Raman nor infrared", "gruneisen_parameter": 1.2, "slope_cm-1_per_GPa": 1.2, "kinetic_energy_and_motion": "Sb 57%, Zr 43%; stretches Sb–Sb"}, {"frequency_cm-1": 116, "symmetry": "E2g", "allowed_in": "Raman", "gruneisen_parameter": 2.0, "slope_cm-1_per_GPa": 2.1, "kinetic_energy_and_motion": "Sb 50%, Zr 50%"}, {"frequency_cm-1": 123, "symmetry": "A1g", "allowed_in": "Raman", "gruneisen_parameter": 1.1, "slope_cm-1_per_GPa": 1.2, "kinetic_energy_and_motion": "Sb 78%, Zr 22%"}, {"frequency_cm-1": 127, "symmetry": "A2u", "allowed_in": "infrared", "gruneisen_parameter": 2.1, "slope_cm-1_per_GPa": 2.4, "kinetic_energy_and_motion": "Zr 63%, Sb 37%"}, {"frequency_cm-1": 138, "symmetry": "E2u", "allowed_in": "neither Raman nor infrared", "gruneisen_parameter": 2.3, "slope_cm-1_per_GPa": 2.8, "kinetic_energy_and_motion": "Zr 81%, Sb 19%"}, {"frequency_cm-1": 139, "symmetry": "E2g", "allowed_in": "Raman", "gruneisen_parameter": 2.6, "slope_cm-1_per_GPa": 3.1, "kinetic_energy_and_motion": "Zr 50%, Sb 50%; stretches Zr–Sb"}, {"frequency_cm-1": 140, "symmetry": "E1g", "allowed_in": "Raman", "gruneisen_parameter": 2.2, "slope_cm-1_per_GPa": 2.7, "kinetic_energy_and_motion": "Zr 96%"}, {"frequency_cm-1": 145, "symmetry": "A2g", "allowed_in": "neither Raman nor infrared", "gruneisen_parameter": 2.3, "slope_cm-1_per_GPa": 3.0, "kinetic_energy_and_motion": "Sb 62%, Zr 38%; stretches Zr–Sb"}, {"frequency_cm-1": 152, "symmetry": "E2g", "allowed_in": "Raman", "gruneisen_parameter": 2.0, "slope_cm-1_per_GPa": 2.6, "kinetic_energy_and_motion": "Zr 52%, Sb 48%; stretches Zr–Sb"}, {"frequency_cm-1": 154, "symmetry": "B2u", "allowed_in": "neither Raman nor infrared", "gruneisen_parameter": 2.5, "slope_cm-1_per_GPa": 3.4, "kinetic_energy_and_motion": "Sb 55%, Zr 45%; stretches Zr–Sb"}, {"frequency_cm-1": 163, "symmetry": "B2g", "allowed_in": "neither Raman nor infrared", "gruneisen_parameter": 2.5, "slope_cm-1_per_GPa": 3.7, "kinetic_energy_and_motion": "Zr 57%, Sb 43%; stretches Zr–Sb"}, {"frequency_cm-1": 166, "symmetry": "A2u", "allowed_in": "infrared", "gruneisen_parameter": 2.0, "slope_cm-1_per_GPa": 2.9, "kinetic_energy_and_motion": "Zr 55%, Sb 45%; stretches Zr–Sb"}, {"frequency_cm-1": 167, "symmetry": "E1g", "allowed_in": "Raman", "gruneisen_parameter": 2.4, "slope_cm-1_per_GPa": 3.5, "kinetic_energy_and_motion": "Zr 65%, Sb 35%; stretches Zr–Sb"}, {"frequency_cm-1": 168, "symmetry": "E1u", "allowed_in": "infrared", "gruneisen_parameter": 1.7, "slope_cm-1_per_GPa": 2.5, "kinetic_energy_and_motion": "Sb 88%"}, {"frequency_cm-1": 168, "symmetry": "B1u", "allowed_in": "neither Raman nor infrared", "gruneisen_parameter": 1.6, "slope_cm-1_per_GPa": 2.4, "kinetic_energy_and_motion": "Sb 85%, Zr 15%; stretches Sb–Sb and Zr–Sb"}, {"frequency_cm-1": 172, "symmetry": "E1u", "allowed_in": "infrared", "gruneisen_parameter": 1.97, "slope_cm-1_per_GPa": 3.0, "kinetic_energy_and_motion": "Sb 56%, Zr 44%; stretches Zr–Sb"}, {"frequency_cm-1": 188, "symmetry": "E2u", "allowed_in": "neither Raman nor infrared", "gruneisen_parameter": 1.9, "slope_cm-1_per_GPa": 3.2, "kinetic_energy_and_motion": "Sb 55%, Zr 45%; stretches Zr–Sb"}, {"frequency_cm-1": 206, "symmetry": "E2g", "allowed_in": "Raman", "gruneisen_parameter": 1.72, "slope_cm-1_per_GPa": 3.1, "kinetic_energy_and_motion": "Zr 77%, Sb 23%; stretches Zr–Sb"}, {"frequency_cm-1": 223, "symmetry": "A1g", "allowed_in": "Raman", "gruneisen_parameter": 1.7, "slope_cm-1_per_GPa": 3.4, "kinetic_energy_and_motion": "Zr 78%, Sb 22%; stretches Zr–Sb"}, {"frequency_cm-1": 234, "symmetry": "A2g", "allowed_in": "neither Raman nor infrared", "gruneisen_parameter": 1.81, "slope_cm-1_per_GPa": 3.8, "kinetic_energy_and_motion": "Zr 96%"}, {"frequency_cm-1": 235, "symmetry": "B1u", "allowed_in": "neither Raman nor infrared", "gruneisen_parameter": 1.74, "slope_cm-1_per_GPa": 3.6, "kinetic_energy_and_motion": "Zr 97%"}, {"frequency_cm-1": 238, "symmetry": "E1u", "allowed_in": "infrared", "gruneisen_parameter": 1.78, "slope_cm-1_per_GPa": 3.8, "kinetic_energy_and_motion": "Zr 68%, Sb 32%; stretches Zr–Sb"}, {"frequency_cm-1": 252, "symmetry": "B1u", "allowed_in": "neither Raman nor infrared", "gruneisen_parameter": 1.73, "slope_cm-1_per_GPa": 3.9, "kinetic_energy_and_motion": "Zr 51%, Sb 49%; stretches Zr–Sb"}], "bulk_modulus_GPa": 113, "percent_change_of_axes_for_1_percent_of_volume": {"a": 0.32, "c": 0.35}}, "structure": {"cell": {"a": 8.821, "c": 5.942}, "sites": [["Zr", "4d", "1/3", "2/3", 0], ["Zr", "6g", 0.2807, 0, 0.25], ["Sb", "2b", 0, 0, 0], ["Sb", "6g", 0.6105, 0, 0.25]], "relaxed_in": "r²SCAN", "starting_structure": "a calculated one from the Materials Project"}, "ground_state": {"method": "r²SCAN", "program": "dft", "energy_above_hull_meV_per_atom": 49, "magnetic_order": "none"}, "notes_on_the_results": {"notes": ["If it's really a metal, free electrons largely hide the infrared lines.", "A separate calculation of its harmonic spectrum, by frozen waves, found no imaginary mode at its own wavevectors."]}, "run_times": {"this_property": ["r²SCAN relaxation in a fixed cell, 3 runs (18 atoms, 324 k-points): from 46 s (3 steps) to 67 s (2 steps) on 4 vCPUs, summing to 2.7 min.", "r²SCAN relaxation in a fixed cell, 2 runs (18 atoms, 324 k-points, 2 steps): 11 to 36 s each on 16 vCPUs.", "r²SCAN DFPT Γ-point phonons with their ground state, 3 runs (18 atoms, 324 k-points): 52 to 65 min each on 16 vCPUs (Intel Xeon), summing to 2.9 h.", "Together these used 47 vCPU-hours."]}}